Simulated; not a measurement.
{"formula": "Ni2RuIr", "space_group": "Cm", "property": "optical response and colour of a metal", "method": {"name": "r²SCAN", "program": "dft", "known_error": "In our tests on 21 metals, its reflectance near 633 nm missed the measured one by 4 percentage points in the median, but by 19 to 28 in copper, TiN and AuAl₂, and in an earlier test by 38 in VN."}, "notes": ["The spectrum is that of independent particles, without local fields or spin–orbit coupling. The free electrons' damping isn't calculated, but taken as 0.1 eV. The transitions between bands are smeared by 0.1 eV, and their lifetimes, which would smooth peaks and dips, are left out.", "A reflectance is a flat surface's at normal incidence, and the colour is that of its mirror reflection in daylight. They and ε are means over polarisations. The film is free-standing and has that mean ε, and the sunlight is AM1.5G. The sphere is far smaller than the wavelength, and a value for a range is a mean over photon energy.", "The lowest plasmon is taken as the first energy at which ε₁ rises through zero with an ε₂ under 2, or under 5 if that zero is sharp."], "structure": {"cell": {"a": 8.62, "b": 2.64, "c": 4.38, "beta": 100.51}, "sites": [["Ni", "2a", 0, 0, 0], ["Ni", "2a", 0.253, 0, 0.7722], ["Ru", "2a", 0.5013, 0, 0.5074], ["Ir", "2a", 0.751, 0, 0.2672]], "relaxed_in": "r²SCAN", "starting_structure": "a calculated one from the Alexandria database"}, "values": {"unscreened_plasma_energy_of_free_electrons_eV": 5.57, "least_unscreened_plasma_energy_over_polarisations_eV": 3.46, "polarisation_of_plasmon_and_onset": "in the direction in which the crystal conducts best", "lowest_plasmon_eV": null, "interband_onset_eV": null, "reflectance_percent": {"450 nm": 72, "550 nm": 76, "633 nm": 77, "650 nm": 78}, "permittivity_at_633_nm": {"ε1": -29, "ε2": 40}, "interband_ε2": {"0.5 eV": 132, "0.75 eV": 116, "1 eV": 89, "1.25 eV": 79, "1.5 eV": 67, "2 eV": 37, "3 eV": 19, "5 eV": 5.8}, "plasmonic_quality_−ε1/ε2_at_633_nm": 0.73, "colour_CIELAB": {"L*": 90, "a*": 0, "b*": 3, "C*": 3}, "sunlight_absorbed_by_an_opaque_piece_percent": 23, "daylight_through_a_10_nm_film_percent": 10, "width_of_hyperbolic_range_eV": 0.0, "absorption_of_a_small_sphere_in_water_um2_per_um3": {"400 to 700 nm": 7.5, "700 to 1350 nm": 1.8}, "mean_interband_ε2_from_800_to_2500_nm": 94}, "ground_state": {"method": "r²SCAN", "program": "dft", "energy_above_hull_meV_per_atom": 73, "magnetic_order": "none"}, "notes_on_the_results": {"notes": ["The free electrons' plasma energy is 5.57 eV (6.4 along b, 6.3 along c and 3.5 perpendicular to the bc plane). The plasmon is given for light polarised in the direction in which the crystal conducts best. That polarisation's ε₁ first rises through zero at 11.22 eV, but with an ε₂ of 2.5 that is too damped to count as a plasmon. With such a loss a zero counts only if its width is under a fifth of its energy, and this one's width is 5.74 eV. That polarisation has no plasmon up to 24 eV.", "For light polarised in the direction in which the crystal conducts best, the ε₂ of the transitions between bands is already over 1 at 0.3 eV, the lowest energy that is looked at, so no onset is given.", "At 633 nm, depending on the polarisation, the reflectance runs from 77 to 79%, a contrast of 3 points by the unrounded values.", "The absorption of a small sphere of it in water has no strong, clear peak between 0.5 and 5 eV, but rises to 76 μm² per μm³ by 5 eV. The sphere's plasmon needs ε₁ near −3.5 and a small ε₂.", "From 0.34 eV to 1.35 eV, ε₁ is negative for one polarisation and positive for another. But to count as hyperbolic it has to be larger in size than ε₂ in both, and no such range is 0.05 eV wide. Within that stretch it comes nearest at 0.60 eV, where ε is −82 + 168i nearly perpendicular to the ab plane and 42 + 120i at 5° from a."]}, "run_times": {"this_property": ["r²SCAN single point with independent-particle optics (4 atoms, 1,250 k-points, 74 bands, k·p interpolation between the k-points): 2.9 min on 4 vCPUs (Intel Xeon)."]}}